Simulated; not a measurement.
{"formula": "AcBeAlO4", "space_group": "I-4", "property": "spin–orbit splittings at the band edges", "method": {"name": "r²SCAN with spin–orbit coupling", "program": "dft", "known_error": "In our tests on 11 semiconductors with no atom heavier than tellurium, r²SCAN's split-off energies were typically 5% under the measured ones (in Carrier and Wei, arXiv:cond-mat/0403409), while its gaps are usually too narrow, and its spin splittings have had only one test against measurement (Sakano et al., arXiv:1205.3005)."}, "notes": ["The bands, and so the gap, were made self-consistent with spin–orbit coupling, with no atom moved.", "The remaining notes are on the crystal's structure and ground state.", "The gap in r²SCAN is typically 20 to 30% too narrow, by our tests.", "With spin–orbit coupling a gap in r²SCAN is usually too narrow, so it needn't be nearer the real one than the gap without."], "values": {"r²SCAN_gap_without_the_coupling_eV": 4.7, "r²SCAN_gap_with_the_coupling_eV": 4.56, "valence_top_at": "Γ", "conduction_bottom_at": "Γ", "valence_spin_splitting_meV": 0, "valence_spin_splitting_coefficient_α_eV_Å": "under 0.05", "conduction_spin_splitting_meV": 0, "conduction_spin_splitting_coefficient_α_eV_Å": "under 0.05"}, "structure": {"cell": {"a": 5.153, "c": 7.074}, "sites": [["Be", "2a", 0, 0, 0], ["Al", "2c", 0, 0.5, 0.25], ["Ac", "2d", 0, 0.5, 0.75], ["O", "8g", 0.1263, 0.2465, 0.1124]], "relaxed_in": "r²SCAN", "starting_structure": "a calculated one from the Alexandria database"}, "ground_state": {"method": "r²SCAN", "program": "dft", "energy_above_hull_meV_per_atom": 96, "magnetic_order": "none"}, "notes_on_the_results": {"notes": ["Without the coupling, neither edge is a threefold level that lies clear of the other bands, so no split-off energy is given.", "Spins at the valence edge: the band's two branches lie within 1 meV of each other. Near Γ they have no splitting that is linear in k, or one with a coefficient under 0.05 eV Å. The fit gives about 0.006, which is too small to be resolved here.", "Spins at the conduction edge: the band's two branches lie within 1 meV of each other. Near Γ they have no splitting that is linear in k, or one with a coefficient under 0.05 eV Å."]}, "run_times": {"this_property": ["r²SCAN+SOC single point with band energies (7 atoms, 5×5×5 k-mesh, with a search for the band edges over many further k-points): 20 s on 16 vCPUs (Intel Xeon)."]}}